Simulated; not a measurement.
{"formula": "YFe3", "space_group": "R-3m", "property": "a structure, formation energy and energy above competing phases from up to four learned potentials", "method": {"name": "a look by learned potentials, starting from the crystal as relaxed in r²SCAN", "program": "UPET 0.3.1; MACE 0.3.16; ASE 3.30", "run_in": "the learned potential PET-OMATPES", "as_run": ["Learned potentials relaxed the crystal again, with its symmetry kept, so the structure and all values here come from their relaxations and not from DFT's. They give no moments and no gap. This is PET-OMATPES's structure."], "in_general": "Up to four learned potentials, and not DFT, relax the crystal, its elements and its likeliest competing phases: PET-MAD 1.6 and PET-OMATPES, which learned r²SCAN, and PET-OMat and MACE-MPA-0, which learned PBE. The first that suits it gives the values. None has dispersion or tells magnetic orders apart. For nine in ten dense, nonmagnetic crystals, volume was within 1% of r²SCAN's, and energy above competing phases within 25 meV per atom. ASE relaxes each structure, and our own scripts compare their energies. A gas is taken as a solid, with a fixed correction to r²SCAN's gas in the potentials that learned that functional.", "caveats": ["In our tests against r²SCAN, PET-OMATPES's formation energies were typically 0.1 eV too high for each Fe (with a scatter of 0.15)."]}, "notes": ["potential | learned from | space group | volume (Å³ per atom) | formation energy (eV per atom) | height above the lowest mixture (meV per atom) | height above the formula's lowest other listed structure (meV per atom)", "In our tests against r²SCAN, PET-OMATPES's formation energies were typically 0.1 eV too high for each Fe (with a scatter of 0.15).", "Fixed settings of the potentials' relaxations of a crystal and its competing phases, unless a run says otherwise: BFGS moves the atoms and the cell together, in steps of up to 0.15 Å, until the forces are under 0.003 eV/Å or ten energies in a row lie within 0.04 meV per atom. It stops after 300 steps, or fewer in a cell of over 20 atoms, and has then settled only if its energy moved by under 2 meV per atom in the last fifth of those steps."], "values": {"volume_in_a_learned_potential_at_its_own_relaxed_structure_in_Å³_per_atom": 15.71, "formation_energy_in_a_learned_potential_at_its_own_relaxed_structures_in_eV_per_atom": 0.023, "energy_above_competing_phases_in_a_learned_potential_at_its_own_relaxed_structures_in_meV_per_atom": 23}, "structure": {"cell": {"a": 5.188, "c": 24.366}, "sites": [["Y", "3a", 0, 0, 0], ["Y", "6c", 0, 0, 0.1421], ["Fe", "3b", 0, 0, 0.5], ["Fe", "6c", 0, 0, 0.3325], ["Fe", "18h", 0.1653, 0.8347, 0.4136]], "relaxed_in": "r²SCAN", "starting_structure": "a calculated one from the Materials Project"}, "notes_on_the_results": {"notes": ["Learned potentials relaxed the crystal again, with its symmetry kept, so the structure and all values here come from their relaxations and not from DFT's. They give no moments and no gap. This is PET-OMATPES's structure.", "Relaxed YFe₃: space group R-3m, 12 atoms in the primitive cell, 15.71 Å³ per atom, 6.77 g/cm³", "{\"group\": \"R-3m\", \"cell\": {\"a\": 5.154, \"c\": 24.588}, \"sites\": [[\"Y\", \"3a\", 0, 0, 0], [\"Y\", \"6c\", 0, 0, 0.1419], [\"Fe\", \"3b\", 0, 0, 0.5], [\"Fe\", \"6c\", 0, 0, 0.3323], [\"Fe\", \"18h\", 0.166, 0.834, 0.4147]]}", "Neighbours: Y1 has 18 Fe (6 at 2.98 and 12 at 3.26 Å) and 2 Y at 3.49 Å. Y2 has 12 Fe (6 at 2.98, 3 at 3.04 and 3 at 3.09 Å) and 4 Y (3 at 3.22 and 1 at 3.49 Å). Fe1 has 6 Fe at 2.57 Å and 6 Y at 3.04 Å [icosahedron]. Fe2 has 9 Fe (3 at 2.48, 3 at 2.51 and 3 at 2.98 Å) and 3 Y at 2.98 Å. Fe3 has 7 Fe at 2.48 to 2.59 Å and 5 Y (2 at 2.98, 1 at 3.09 and 2 at 3.26 Å) [icosahedron].", "PET-OMATPES | r²SCAN | R-3m | 15.71 | 0.023 | 23 | −1", "PET-OMat | PBE | R-3m | 15.06 | −0.050 | −2 | −1", "MACE-MPA-0 | PBE | R-3m | 15.55 | −0.061 | −2 | −1", "Each potential's energies are on its own scale. It relaxed the elements too, and the listed phases that were likeliest to compete: 8 compounds of other formulas and one other structure of this formula. In PET-OMATPES the energy above these competing phases is 23 meV per atom, which is the height above the mixture. The crystal lies within 5 meV per atom of the lowest other listed structure in that potential, which counts as a tie.", "PET-MAD is left out, since it learned from calculations without spin. Given the above, the following numbers count as no result, and can be far off. PET-MAD gave a volume of 13.99 Å³ per atom, a formation energy of −0.214 eV per atom, a height of 24 meV per atom above the lowest mixture and a height of −11 meV per atom above the formula's lowest other listed structure.", "In PET-OMATPES, the lowest mixture is 75% elemental Fe (space group Im-3m) and 25% elemental Y (space group P6_3/mmc), by atoms. In PET-OMat, it is 96% Y₂Fe₇ (structure by analogy, space group R-3m) and 4% elemental Y (space group P6_3/mmc), by atoms. In MACE-MPA-0, it is 75% Y₂Fe₇ (structure by analogy, space group P6_3/mmc) and 25% YFe₂ (from the Materials Project, space group Fd-3m), by atoms. In PET-MAD, it is 84% Y₂Fe₁₇ (from the Materials Project, space group R-3m) and 16% elemental Y (space group P6_3/mmc), by atoms. In each potential, the formula's lowest other listed structure is YFe₃ (from the Materials Project, space group P6_3/mmc).", "Relaxing the crystal took 11 steps in PET-OMATPES (from PET-OMat's result), 10 steps in PET-OMat and 11 steps in MACE-MPA-0."]}, "run_times": {"this_calculation": ["The learned potentials MACE-MPA-0, PET-MAD, PET-OMat and PET-OMATPES, relaxation in each, 14 runs: from 17 s (6 atoms) to 38 s (38 atoms) on 4 vCPUs, summing to 6.1 min."]}}